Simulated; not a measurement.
{"formula": "C8H16CoO12", "space_group": "P-1", "property": "band gap", "method": {"name": "HSE06, without phonons or spin–orbit coupling", "program": "dft", "known_error": "In our tests on 44 magnetic insulators of 3d metals, HSE06 missed the measured gap, mostly an edge of absorption, by 0.7 eV on average, and was usually too wide."}, "notes": ["Excitations within a partly filled d shell can absorb light far below this gap.", "Coordinates of k are in the reciprocal axes of the conventional cell.", "The remaining notes are on the crystal's structure and ground state.", "r²SCAN+U+rVV10 can choose the wrong magnetic order, or give one to a crystal that really has none."], "caution": "The crystal's structure or ground state is in some doubt; see the notes after the results.", "values": {"band_gap_eV": 2.87, "gap_type": "indirect", "valence_top_at": "zone-boundary point k = (0, 0.5, 0)", "conduction_bottom_at": "zone-boundary point k = (0, 0, 0.5)", "least_direct_gap_eV": 2.92, "least_direct_gap_at": "zone-boundary point k = (0, 0, 0.5)", "sizes_of_the_largest_moments_within_atomic_spheres_μB": {"Co": 2.64}}, "structure": {"cell": {"a": 6.619, "b": 8.53, "c": 12.213, "alpha": 87.95, "beta": 85.75, "gamma": 71.15}, "sites": [["Co", "2i", 0.0309, 0.4971, 0.2042], ["H", "2i", 0.1199, 0.7322, 0.8885], ["H", "2i", 0.1235, 0.2019, 0.1446], ["H", "2i", 0.1013, 0.3125, 0.9742], ["H", "2i", 0.1305, 0.2136, 0.8625], ["H", "2i", 0.1702, 0.6954, 0.4907], ["H", "2i", 0.1708, 0.9125, 0.7365], ["H", "2i", 0.2533, 0.6119, 0.6915], ["H", "2i", 0.2737, 0.4446, 0.6356], ["H", "2i", 0.2612, 0.3742, 0.4302], ["H", "2i", 0.4235, 0.8529, 0.8648], ["H", "2i", 0.3345, 0.6055, 0.1228], ["H", "2i", 0.3646, 0.8847, 0.162], ["H", "2i", 0.3685, 0.7966, 0.9835], ["H", "2i", 0.4255, 0.4113, 0.1074], ["H", "2i", 0.4307, 0.2555, 0.8826], ["H", "2i", 0.5002, 0.8398, 0.3355], ["C", "2i", 0.002, 0.0847, 0.5951], ["C", "2i", 0.0086, 0.1756, 0.695], ["C", "2i", 0.0955, 0.8284, 0.4956], ["C", "2i", 0.0976, 0.9114, 0.5907], ["C", "2i", 0.3116, 0.1669, 0.305], ["C", "2i", 0.4092, 0.0822, 0.405], ["C", "2i", 0.4086, 0.1727, 0.4996], ["C", "2i", 0.5013, 0.9104, 0.4073], ["O", "2i", 0.0138, 0.2952, 0.1094], ["O", "2i", 0.0625, 0.6693, 0.308], ["O", "2i", 0.0889, 0.09, 0.7789], ["O", "2i", 0.1575, 0.3095, 0.897], ["O", "2i", 0.2183, 0.3229, 0.3107], ["O", "2i", 0.1948, 0.8255, 0.678], ["O", "2i", 0.2536, 0.4984, 0.7067], ["O", "2i", 0.295, 0.5078, 0.1059], ["O", "2i", 0.3232, 0.0867, 0.2181], ["O", "2i", 0.3234, 0.3399, 0.5027], ["O", "2i", 0.3629, 0.7762, 0.9045], ["O", "2i", 0.4117, 0.7845, 0.1178]], "relaxed_in": "r²SCAN+U+rVV10 (U = 2.3 eV on Co)", "starting_structure": "a measured one from the Crystallography Open Database"}, "ground_state": {"method": "r²SCAN+U+rVV10", "program": "dft", "energy_above_hull_meV_per_atom": 83, "band_gap_eV": 2.16, "magnetic_order": "antiferromagnetic", "kind_of_order_is_decided_in_this_method": false}, "notes_on_the_results": {"notes": ["The remaining notes are on the crystal's structure and ground state.", "Its volume ends 7% smaller than in the measured structure from which it began. The calculation leaves out thermal and zero-point expansion.", "The magnetic order is undecided, since the lowest states are too close to rank with confidence."]}, "run_times": {"this_property": ["HSE06 single point with band energies (74 atoms, 18 k-points, bands at 6 k-points, spin-polarised): 3.3 min on 32 vCPUs (AMD EPYC)."]}}